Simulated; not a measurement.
{"formula": "Ni2RhS4", "space_group": "Imma", "property": "surface energy and work function", "of": {"face": "(1 0 1)", "termination": "half a plane of Ni, with Ni at 0.69 Å and 3 S at 1.38 Å beneath it as cut"}, "method": {"name": "r²SCAN on a slab", "program": "dft", "known_error": "In our r²SCAN tests on four faces of Fe and Ni, work functions were 0.25 to 1.0 eV too low, and Fe's mean surface energy matched measurement; other magnets' are untested."}, "notes": ["The surface stress is rough: in our test on one face of a metal, it went from 0.8 to 1.9 N/m with the mesh and the thickness.", "The moments are sizes, for each element's outermost atoms, however deep those lie. Each is within a sphere whose radius is about 0.4 of its atom's shortest bond, so a change in that bond at the face changes the value by that alone.", "The cut leaves half of one plane on each side, and a face that ends in a whole plane can have very different values.", "The cut breaks 12.6 Ni–S (2.17 to 2.31 Å) bonds per nm², for the two new faces together.", "The slab is bare and stoichiometric. A learned potential (PET-OMat) chose its cut and starting positions, from which r²SCAN relaxed it. A reconstruction may have been missed, and no other thickness was tried.", "The remaining notes are on the crystal's structure and ground state.", "Without a U, r²SCAN can turn an insulating sulfide or selenide with moments into a metal, as r²SCAN did GaV₄S₈ in our tests, though most such metals had no gap in HSE06 either."], "caution": "Some of these results are doubtful; see the notes after them.", "values": {"surface_energy_J_per_m2": 0.87, "work_function_eV": 4.98, "tensile_surface_stress_averaged_over_directions_N_per_m": -0.4, "outer_atoms_move_out_from_slab_middle_A": {"Ni": -0.29}, "moment_within_spheres_of_topmost_atoms_μB": {"Ni": 0.82}, "their_moment_within_spheres_in_the_crystal_μB": {"Ni": 0.35}}, "structure": {"cell": {"a": 6.721, "b": 6.784, "c": 9.537}, "sites": [["Ni", "4c", 0.25, 0.25, 0.25], ["Ni", "4e", 0, 0.25, 0.6252], ["Rh", "4a", 0, 0, 0], ["S", "8h", 0, 0.0159, 0.2471], ["S", "8i", 0.2404, 0.25, 0.0108]], "relaxed_in": "r²SCAN", "starting_structure": "a calculated one from the Materials Project", "slab": {"atoms": 56, "thickness_A": 11.0, "surface_cell": {"a": 6.75, "b": 11.73, "gamma": 89.6}}}, "ground_state": {"method": "r²SCAN", "program": "dft", "energy_above_hull_meV_per_atom": 0, "magnetic_order": "ferrimagnetic", "kind_of_order_is_decided_in_this_method": false}, "notes_on_the_results": {"notes": ["The slab was started in the crystal's magnetic order, and no other was tried, but the spins of some Ni atoms near a face turned over.", "Another cut of this face gives 0.84 J/m², as the mean of its two sides.", "The remaining notes are on the crystal's structure and ground state.", "DFT often gives a metal weak moments that the real one lacks, so this one's may not be real."]}, "run_times": {"this_property": ["The learned potential PET-OMat, first guess at the structure, which DFT may not use (14 atoms): 7 s on 4 vCPUs (AMD EPYC).", "The learned potential PET-OMat, screening and relaxations of candidate slabs, 3 runs (at most 96 atoms): from 78 s (1 face) to 8.6 min (12 faces) on 16 vCPUs (AMD EPYC), summing to 13 min.", "r²SCAN relaxation in a fixed cell, 5 runs (spin-polarised, cell with vacuum): from 2.2 min (84 atoms, 16 k-points, 5 steps) to 19 min (56 atoms, 24 k-points, 13 steps) on 16 vCPUs, summing to 40 min.", "r²SCAN single point, 10 runs (spin-polarised): from 78 s (14 atoms, 972 k-points) to 6.4 min (84 atoms, 36 k-points, cell with vacuum) on 16 vCPUs, summing to 39 min.", "Together these used 25 vCPU-hours.", "These runs were for 5 cuts of its faces together."]}}